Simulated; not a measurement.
{"fragment": "Co(CH3C(O)CHC(CH2)O)(acac)2", "formula": "CoC15H20O6", "abbreviations": {"acac": "acetylacetonate, C5H7O2"}, "face": "CoSi(100)", "about": "Part of a network of reactions for the thermal atomic layer deposition of CoSi on itself. The slab was cut from the crystal at rev-vdW-DF2's lattice (a = 4.419 Å), and is 7.5 Å thick, with its lowest 50% of atoms held and Co and Si outermost. In rev-vdW-DF2 it had the lowest surface energy, by only 1 to 3%, of 29 endings of 6 low-index faces that aren't polar, each in its smallest cell, at chemical potentials midway between those of the film's equilibria with its two neighbouring solids. In rev-vdW-DF2's tests of this slab with Cl, CO and an adatom, a finer k-mesh than the energies' moved an energy of adsorption by up to 0.008 eV (0.5%), a wider cell (where the site was the same) by 0.005 eV (0.3%), and more held layers by 0.01 eV (0.7%), where the percentages are of those energies' mean size. The clean slab has no moment in rev-vdW-DF2, but r²SCAN+rVV10 has a magnetic state that is 20 meV an atom lower, which isn't used.", "method": "Plane-wave PAW DFT. rev-vdW-DF2 made the structures and vibrations, from starts that learned potentials proposed, and r²SCAN+rVV10, optB88-vdW and RPBE are single points on those structures. optB88-vdW is close kin to rev-vdW-DF2, so their agreement shows little, and RPBE has no dispersion, so it binds large fragments too weakly. A star marks what is adsorbed. Each fragment is alone in its cell on a clean face, where a film that grows is crowded and rough. Energies are electronic, with no zero-point energy unless they say so. The slab is Co64Si64, with its lowest 64 atoms held, in a cell of 1.56 nm² by 25 Å, with a dipole correction. Its k-mesh is 2×2 shifted for structures and 2×2 shifted for energies, which are extrapolated from a Gaussian smearing of 0.2 eV. Each energy had a search for lower electronic states. rev-vdW-DF2's also tested for a magnet, and the other methods have spin only where it found one. Free molecules and solids were relaxed in rev-vdW-DF2 too, in cells and meshes of their own, and each method has one cutoff for them and the slab. Atoms count as bonded within 1.22 times the sum of their covalent radii plus 0.1 Å, and hollows of different stacking aren't told apart. Wavenumbers are with the slab held still, so by the reduced mass the stretch of a bond to one of its atoms is too low, by up to about half where that atom is much the lighter.", "search": "The learned potential PET-MAD relaxed 112 starts, which were made by docking it at random sites. It then tried 96 changes to the lowest. Another learned potential relaxed 144 more starts. DFT relaxed 3 of the proposed structures. Its state came from none of those searches' starts, but from a second search or a saddle's descent.", "known_errors": ["Against 9 binding energies of H, O and small molecules on Ru, Rh and Ir, derived from measurements, the mean absolute error was 0.33 eV (29% of the mean size) in rev-vdW-DF2, 0.49 (43%) in r²SCAN+rVV10, 0.33 (29%) in optB88-vdW and 0.29 (25%) in RPBE. In rev-vdW-DF2, all of them were too strong. RPBE's error is mostly that of NH₃ and two alkanes, which it binds too weakly or not at all. In rev-vdW-DF2, 7 differences between them of over 0.2 eV (0.61 on average) were 25% off, and 100% had the right sign. So rev-vdW-DF2 missed our pass mark (0.2 eV and 25%, with differences under 50% off and 85% right in sign). Trends between faces are barely tested. No measured case had a halogen, a precursor or a large ligand, or was on Mo or a compound.", "In all 26 whole reactions that were checked against tabulated enthalpies (of metal halides, carbonyls and RuO₄), all four methods put the way from the gaseous precursor to the film too far uphill, by a mean 1.6 to 1.9 eV a molecule (47% to 57% of the mean size). Their spread doesn't show this error, and how it's shared among the steps is unknown.", "A random 75 early fragments were searched again, about three times as hard and from another seed. In rev-vdW-DF2 that found a state over 0.1 eV lower (3% of a mean formation energy) in 6 of them, by at most 0.8 eV. The larger ones among them had had about 50 to 65 starts on PET-MAD, where later ones have 112."], "first_starts_that_became_something_else_on_PET-MAD": {"Co(CH3C(O)CHC(CH2)O)(acac)* + acac*": 7, "CoO(acac)* + acac* + CH3C(O)CHCCH2*": 1, "Co(acac)2* + CH3C(O)CHC(CH2)O*": 1, "Co(CH3C(O)CHC(CH3)OCH(C(CH2)(O))C(CH3)O)(acac)*": 1, "others": 3}, "formation_energy_eV": {"reaction": "Co(solid) + 15 CH4(g) + 6 H2O(g) → Co(CH3C(O)CHC(CH2)O)(acac)2* + 26 H2(g)", "rev-vdW-DF2": 12.81, "r²SCAN+rVV10": 14.4, "optB88-vdW": 12.05, "RPBE": 19.9, "range": "7.85 eV, 53% of their mean size (2.35 eV without RPBE)", "signs": "agree"}, "in_rev-vdW-DF2": {"bonded": "Co to 1 Co and 1 Si; C to 1 Co (×4); O to 1 Si (×2); O to 1 Co", "bonds_to_the_slab_Å": {"Co1–Si(s)": [2.4], "Co1–Co(s)": [2.76], "C2–Co(s)": [2.1], "O6–Si(s)": [1.74], "O14–Co(s)": [1.98], "C21–Co(s)": [2.2], "C35–Co(s)": [2.1], "C37–Co(s)": [2.12], "O42–Si(s)": [1.72]}, "own_bonds_Å": {"C2–C5": 1.42, "C5–O6": 1.36, "C5–C7": 1.42, "C7–C9": 1.39, "C9–C10": 1.5, "Co1–O14": 1.94, "C9–O14": 1.31, "C15–C19": 1.5, "Co1–O20": 1.86, "C19–O20": 1.28, "C19–C21": 1.43, "C21–C23": 1.43, "C23–C24": 1.5, "Co1–O28": 1.85, "C23–O28": 1.28, "C29–C33": 1.5, "Co1–O34": 1.9, "C33–O34": 1.27, "C33–C35": 1.43, "C35–C37": 1.43, "C37–C38": 1.5, "C37–O42": 1.41}, "bader_charge_e": -2.0, "bader_charges_e": {"Co1": 0.93, "C2": -0.15, "C5": 0.53, "O6": -1.32, "C7": -0.03, "C9": 0.68, "C10": 0.02, "O14": -1.13, "C15": 0.01, "C19": 0.75, "O20": -1.09, "C21": -0.13, "C23": 0.75, "C24": 0.01, "O28": -1.09, "C29": 0.01, "C33": 0.81, "O34": -1.08, "C35": -0.14, "C37": 0.38, "C38": 0.04, "O42": -1.29}, "work_function_eV": {"clean": 4.79, "with_it": 3.9}, "d_band_centre_of_the_bonded_atoms_when_clean_eV": -1.05, "largest_move_of_a_slab_atom_Å": 0.22, "poses_and_their_eV_above_it_on_the_structures_mesh": [["Co to 1 Co and 1 Si; C to 1 Co (×4); O to 1 Si (×2); O to 1 Co", 0.0], ["Co to 1 Si; C to 1 Co (×4); O to 1 Si (×2); O to 1 Co", 0.29], ["Co to 1 Co and 1 Si; C to 1 Co (×3); O to 1 Si (×2); O to 1 Co; H to 1 Co", 0.55]], "structure_Å": "Co1 0.00 0.00 2.33; C2 4.51 -3.79 2.12; H3 5.50 -3.59 2.52; H4 4.10 -4.78 2.37; C5 3.56 -2.73 2.20; O6 2.29 -3.00 1.80; C7 3.83 -1.43 2.70; H8 4.78 -1.28 3.21; C9 2.94 -0.35 2.68; C10 3.23 0.88 3.49; H11 3.39 1.73 2.80; H12 4.12 0.75 4.12; H13 2.36 1.14 4.11; O14 1.87 -0.30 1.93; C15 -0.08 4.11 2.91; H16 0.90 4.34 2.47; H17 -0.81 4.87 2.61; H18 0.02 4.13 4.01; C19 -0.53 2.73 2.51; O20 0.36 1.82 2.51; C21 -1.93 2.48 2.30; H22 -2.58 3.34 2.47; C23 -2.48 1.21 2.66; C24 -3.94 1.07 2.95; H25 -4.51 1.95 2.65; H26 -4.08 0.90 4.03; H27 -4.34 0.18 2.43; O28 -1.78 0.15 2.83; C29 0.01 -4.08 3.50; H30 0.97 -3.82 3.96; H31 0.17 -4.90 2.78; H32 -0.69 -4.44 4.28; C33 -0.56 -2.88 2.80; O34 0.07 -1.79 2.96; C35 -1.76 -2.87 2.03; H36 -2.08 -1.85 1.84; C37 -2.85 -3.80 1.95; C38 -3.04 -5.06 2.75; H39 -2.10 -5.61 2.89; H40 -3.77 -5.72 2.25; H41 -3.45 -4.79 3.74; O42 -4.09 -3.16 1.74; Si(s) -0.77 0.34 0.08; Co(s) 1.39 -0.67 0.04; Co(s) 4.56 -3.84 0.02; Si(s) 2.32 -2.85 0.07; Co(s) -1.81 2.45 0.10; Co(s) -1.75 -3.80 0.15; Si(s) -4.02 -2.72 0.07"}, "run_times": ["a search for a fragment's poses with the learned potential PET-MAD (170 atoms): 2,264 s on 16 vCPUs (AMD EPYC).", "relaxations with a learned potential, and not DFT (170 atoms): 54 s on one shared H100.", "rev-vdW-DF2 relaxation of a slab, 4 runs (128 to 170 atoms): 64 to 2,177 s each on 16 vCPUs (AMD EPYC).", "rev-vdW-DF2 single point on a slab, with a search for lower electronic states, 3 runs (128 to 170 atoms): 55 to 2,209 s each on 16 vCPUs (AMD EPYC, Intel Xeon).", "r²SCAN+rVV10 single point on a slab, with a search for lower electronic states, 2 runs (128 to 170 atoms): 196 to 273 s each on 16 vCPUs (AMD EPYC).", "optB88-vdW single point on a slab, with a search for lower electronic states, 2 runs (128 to 170 atoms): 63 to 285 s each on 16 vCPUs (AMD EPYC, Intel Xeon).", "RPBE single point on a slab, with a search for lower electronic states, 2 runs (128 to 170 atoms): 44 to 45 s each on 16 vCPUs (AMD EPYC).", "rev-vdW-DF2 force constants of an adsorbate by finite differences in the DFT code, 7 runs (170 atoms): 1,118 to 3,165 s each on 16 vCPUs (AMD EPYC, Intel Xeon)."]}